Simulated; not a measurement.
{"series": "A free film of polar orthorhombic (Pca2₁) ZrO2 with (111) faces, at its crystal's own lattice, with 1 × (OH⁻ added on the polarisation's positive face and H⁺ added on its negative one) in the cell", "what_changes": "the thickness", "about": "These values are gathered from the members' own records, and the series may have further members that aren't given here. A pair of members is compared in the methods that have both. The methods disagree on it if two put it in opposite orders, each by more than any stated margin, and it's otherwise too close to tell if one is within that margin. Signs are counted likewise. A percentage is null where the mean size is within the margin. Agreement between methods doesn't show that they're right.", "quantities": [{"quantity": "the mean surface energy of its two faces, against free H2O at 0 K, in J/m²", "methods_and_checks": ["Single points, in VASP unless another code is named, on r²SCAN+rVV10 structures that the learned potential PET-MAD searched, at 0 K with static nuclei. One-shot HSE06 is HSE06's energy and levels on r²SCAN+rVV10's orbitals, without self-consistency. It hasn't been checked against measurements. A search with twice the effort, from another seed, found a lower form, by over 0.02 J/m², in 3 of 34 films with an ending or moved ions that keep their phase. The largest gain was 0.09 J/m², or 8% of their mean surface energy. The records give the forms so found, but a film with no such start may have missed as much."], "members": [{"member": "2 layers", "note": "Its polar shift is only rough, and can be off by up to 40% of the crystal's. It's taken from its middle cations' bonded anions alone, as the film is too thin or too rearranged for their whole cages.", "r²SCAN+rVV10": 1.157, "r²SCAN": 0.964, "PBEsol": 0.932, "LDA": 1.099, "one-shot HSE06": 0.91, "HSE06": 0.908}, {"member": "3 layers", "r²SCAN+rVV10": 1.168, "r²SCAN": 0.968, "PBEsol": 0.936, "LDA": 1.102, "one-shot HSE06": 0.919, "HSE06": 0.917}, {"member": "4 layers", "r²SCAN+rVV10": 1.165, "r²SCAN": 0.963, "PBEsol": 0.931, "LDA": 1.096, "one-shot HSE06": 0.914}, {"member": "5 layers", "r²SCAN+rVV10": 1.167, "r²SCAN": 0.964, "PBEsol": 0.931, "LDA": 1.097, "one-shot HSE06": 0.916}, {"member": "6 layers", "r²SCAN+rVV10": 1.167, "r²SCAN": 0.964, "PBEsol": 0.931, "LDA": 1.097, "one-shot HSE06": 0.916}, {"member": "8 layers", "r²SCAN+rVV10": 1.167, "r²SCAN": 0.963, "PBEsol": 0.931, "LDA": 1.097, "one-shot HSE06": 0.917}, {"member": "10 layers", "note": "The bare film that its change counts from is only metastable, 0.02 J/m² over one that has left the phase, in r²SCAN+rVV10.", "r²SCAN+rVV10": 1.167, "r²SCAN": 0.964, "PBEsol": 0.93, "LDA": 1.095, "one-shot HSE06": 0.916}], "agreement": {"margin": 0.02, "all methods": {"on_each_member's_sign": {"agree": 7, "disagree": 0}, "on_each_pair's_order": {"agree": 0, "disagree": 0, "too_close_to_tell": 21}}, "r²SCAN against r²SCAN+rVV10": {"on_each_member's_sign": {"agree": 7, "disagree": 0}, "on_each_pair's_order": {"agree": 0, "disagree": 0, "too_close_to_tell": 21}, "mean_difference": -0.201, "mean_absolute_difference_as_percent_of_the_mean_size": 17.3, "mean_absolute_difference_in_changes_between_members_as_percent_of_their_mean_size": null}, "PBEsol against r²SCAN+rVV10": {"on_each_member's_sign": {"agree": 7, "disagree": 0}, "on_each_pair's_order": {"agree": 0, "disagree": 0, "too_close_to_tell": 21}, "mean_difference": -0.234, "mean_absolute_difference_as_percent_of_the_mean_size": 20.1, "mean_absolute_difference_in_changes_between_members_as_percent_of_their_mean_size": null}, "LDA against r²SCAN+rVV10": {"on_each_member's_sign": {"agree": 7, "disagree": 0}, "on_each_pair's_order": {"agree": 0, "disagree": 0, "too_close_to_tell": 21}, "mean_difference": -0.0679, "mean_absolute_difference_as_percent_of_the_mean_size": 5.8, "mean_absolute_difference_in_changes_between_members_as_percent_of_their_mean_size": null}, "one-shot HSE06 against r²SCAN+rVV10": {"on_each_member's_sign": {"agree": 7, "disagree": 0}, "on_each_pair's_order": {"agree": 0, "disagree": 0, "too_close_to_tell": 21}, "mean_difference": -0.25, "mean_absolute_difference_as_percent_of_the_mean_size": 21.5, "mean_absolute_difference_in_changes_between_members_as_percent_of_their_mean_size": null}, "HSE06 against r²SCAN+rVV10": {"on_each_member's_sign": {"agree": 2, "disagree": 0}, "on_each_pair's_order": {"agree": 0, "disagree": 0, "too_close_to_tell": 1}, "mean_difference": -0.25, "mean_absolute_difference_as_percent_of_the_mean_size": 21.5, "mean_absolute_difference_in_changes_between_members_as_percent_of_their_mean_size": null}}}, {"quantity": "the film's energy over the compound's usual crystal, against free H2O at 0 K, in meV per cation", "methods_and_checks": ["Single points, in VASP unless another code is named, on r²SCAN+rVV10 structures that the learned potential PET-MAD searched, at 0 K with static nuclei. One-shot HSE06 is HSE06's energy and levels on r²SCAN+rVV10's orbitals, without self-consistency. It hasn't been checked against measurements. A search with twice the effort, from another seed, found a lower form, by over 0.02 J/m², in 3 of 34 films with an ending or moved ions that keep their phase. The largest gain was 0.09 J/m², or 8% of their mean surface energy. The records give the forms so found, but a film with no such start may have missed as much."], "members": [{"member": "2 layers", "note": "Its polar shift is only rough, and can be off by up to 40% of the crystal's. It's taken from its middle cations' bonded anions alone, as the film is too thin or too rearranged for their whole cages.", "r²SCAN+rVV10": 860.9, "r²SCAN": 738.0, "PBEsol": 717.9, "LDA": 824.9, "one-shot HSE06": 712.3, "HSE06": 711.3}, {"member": "3 layers", "r²SCAN+rVV10": 590.5, "r²SCAN": 510.7, "PBEsol": 497.8, "LDA": 564.5, "one-shot HSE06": 499.7, "HSE06": 499.1}, {"member": "4 layers", "r²SCAN+rVV10": 450.8, "r²SCAN": 393.9, "PBEsol": 384.7, "LDA": 431.5, "one-shot HSE06": 388.7}, {"member": "5 layers", "r²SCAN+rVV10": 368.1, "r²SCAN": 325.3, "PBEsol": 318.3, "LDA": 353.4, "one-shot HSE06": 323.9}, {"member": "6 layers", "r²SCAN+rVV10": 312.6, "r²SCAN": 279.4, "PBEsol": 273.9, "LDA": 301.1, "one-shot HSE06": 280.3}, {"member": "8 layers", "r²SCAN+rVV10": 243.1, "r²SCAN": 221.9, "PBEsol": 218.5, "LDA": 236.0, "one-shot HSE06": 226.0}, {"member": "10 layers", "note": "The bare film that its change counts from is only metastable, 0.02 J/m² over one that has left the phase, in r²SCAN+rVV10.", "r²SCAN+rVV10": 201.5, "r²SCAN": 187.7, "PBEsol": 185.1, "LDA": 196.5, "one-shot HSE06": 193.2}], "agreement": {"margin": 3.0, "all methods": {"on_each_member's_sign": {"agree": 7, "disagree": 0}, "on_each_pair's_order": {"agree": 21, "disagree": 0}}, "r²SCAN against r²SCAN+rVV10": {"on_each_member's_sign": {"agree": 7, "disagree": 0}, "on_each_pair's_order": {"agree": 21, "disagree": 0}, "mean_difference": -52.9, "mean_absolute_difference_as_percent_of_the_mean_size": 12.2, "mean_absolute_difference_in_changes_between_members_as_percent_of_their_mean_size": 16.7}, "PBEsol against r²SCAN+rVV10": {"on_each_member's_sign": {"agree": 7, "disagree": 0}, "on_each_pair's_order": {"agree": 21, "disagree": 0}, "mean_difference": -61.6, "mean_absolute_difference_as_percent_of_the_mean_size": 14.2, "mean_absolute_difference_in_changes_between_members_as_percent_of_their_mean_size": 19.3}, "LDA against r²SCAN+rVV10": {"on_each_member's_sign": {"agree": 7, "disagree": 0}, "on_each_pair's_order": {"agree": 21, "disagree": 0}, "mean_difference": -17.1, "mean_absolute_difference_as_percent_of_the_mean_size": 4.0, "mean_absolute_difference_in_changes_between_members_as_percent_of_their_mean_size": 4.9}, "one-shot HSE06 against r²SCAN+rVV10": {"on_each_member's_sign": {"agree": 7, "disagree": 0}, "on_each_pair's_order": {"agree": 21, "disagree": 0}, "mean_difference": -57.6, "mean_absolute_difference_as_percent_of_the_mean_size": 13.3, "mean_absolute_difference_in_changes_between_members_as_percent_of_their_mean_size": 21.3}, "HSE06 against r²SCAN+rVV10": {"on_each_member's_sign": {"agree": 2, "disagree": 0}, "on_each_pair's_order": {"agree": 1, "disagree": 0}, "mean_difference": -120.0, "mean_absolute_difference_as_percent_of_the_mean_size": 16.6, "mean_absolute_difference_in_changes_between_members_as_percent_of_their_mean_size": 21.5}}}, {"quantity": "the film's gap, in eV", "methods_and_checks": ["Single points, in VASP unless another code is named, on r²SCAN+rVV10 structures that the learned potential PET-MAD searched, at 0 K with static nuclei. One-shot HSE06 is HSE06's energy and levels on r²SCAN+rVV10's orbitals, without self-consistency. The crystals' ionisation energies in HSE06, one-shot or self-consistent, against 9 from photoemission on oxides and GaN: 7% off on average (our mark is 10%), and 3 are too large in size; the changes between them are 71% off (mark 50%), and 24 of 27 go the right way. This missed our marks. A search with twice the effort, from another seed, found a lower form, by over 0.02 J/m², in 3 of 34 films with an ending or moved ions that keep their phase. The largest gain was 0.09 J/m², or 8% of their mean surface energy. The records give the forms so found, but a film with no such start may have missed as much. With hydrogen on the faces, the levels depend on which of several nearly tied arrangements is lowest. In 33 of our first 94 watered films with several forms, those within 0.1 eV of each other differed by over 0.5 eV in the vacuum's step, and by up to 1.9 eV, or 30% of an ionisation energy. One-shot gaps are wider than self-consistent ones by 10% in TiO2, 32% in CeO2, and within 5% of them in our other compounds that had both."], "members": [{"member": "2 layers", "note": "Its polar shift is only rough, and can be off by up to 40% of the crystal's. It's taken from its middle cations' bonded anions alone, as the film is too thin or too rearranged for their whole cages.", "r²SCAN+rVV10": 4.03, "one-shot HSE06": 5.23, "HSE06": 5.12}, {"member": "3 layers", "r²SCAN+rVV10": 4.1, "one-shot HSE06": 5.32, "HSE06": 5.2}, {"member": "4 layers", "r²SCAN+rVV10": 4.11, "one-shot HSE06": 5.33}, {"member": "5 layers", "r²SCAN+rVV10": 4.1, "one-shot HSE06": 5.32}, {"member": "6 layers", "r²SCAN+rVV10": 4.08, "one-shot HSE06": 5.31}, {"member": "8 layers", "r²SCAN+rVV10": 3.97, "one-shot HSE06": 5.21}, {"member": "10 layers", "note": "The bare film that its change counts from is only metastable, 0.02 J/m² over one that has left the phase, in r²SCAN+rVV10.", "r²SCAN+rVV10": 3.88, "one-shot HSE06": 5.12}], "agreement": {"margin": 0.05, "all methods": {"on_each_member's_sign": {"agree": 7, "disagree": 0}, "on_each_pair's_order": {"agree": 13, "disagree": 0, "too_close_to_tell": 8}}, "one-shot HSE06 against r²SCAN+rVV10": {"on_each_member's_sign": {"agree": 7, "disagree": 0}, "on_each_pair's_order": {"agree": 13, "disagree": 0, "too_close_to_tell": 8}, "mean_difference": 1.22, "mean_absolute_difference_as_percent_of_the_mean_size": 30.3, "mean_absolute_difference_in_changes_between_members_as_percent_of_their_mean_size": 16.7}, "HSE06 against r²SCAN+rVV10": {"on_each_member's_sign": {"agree": 2, "disagree": 0}, "on_each_pair's_order": {"agree": 1, "disagree": 0}, "mean_difference": 1.1, "mean_absolute_difference_as_percent_of_the_mean_size": 26.9, "mean_absolute_difference_in_changes_between_members_as_percent_of_their_mean_size": 14.3}}}, {"quantity": "the crystal's ionisation energy through the film's faces, as their mean, in eV", "methods_and_checks": ["Single points, in VASP unless another code is named, on r²SCAN+rVV10 structures that the learned potential PET-MAD searched, at 0 K with static nuclei. One-shot HSE06 is HSE06's energy and levels on r²SCAN+rVV10's orbitals, without self-consistency. The crystals' ionisation energies in HSE06, one-shot or self-consistent, against 9 from photoemission on oxides and GaN: 7% off on average (our mark is 10%), and 3 are too large in size; the changes between them are 71% off (mark 50%), and 24 of 27 go the right way. This missed our marks. A search with twice the effort, from another seed, found a lower form, by over 0.02 J/m², in 3 of 34 films with an ending or moved ions that keep their phase. The largest gain was 0.09 J/m², or 8% of their mean surface energy. The records give the forms so found, but a film with no such start may have missed as much. With hydrogen on the faces, the levels depend on which of several nearly tied arrangements is lowest. In 33 of our first 94 watered films with several forms, those within 0.1 eV of each other differed by over 0.5 eV in the vacuum's step, and by up to 1.9 eV, or 30% of an ionisation energy. One-shot gaps are wider than self-consistent ones by 10% in TiO2, 32% in CeO2, and within 5% of them in our other compounds that had both."], "members": [{"member": "2 layers", "note": "Its polar shift is only rough, and can be off by up to 40% of the crystal's. It's taken from its middle cations' bonded anions alone, as the film is too thin or too rearranged for their whole cages.", "r²SCAN+rVV10": 6.72, "one-shot HSE06": 7.48, "HSE06": 7.44}, {"member": "3 layers", "r²SCAN+rVV10": 6.74, "one-shot HSE06": 7.49, "HSE06": 7.44}, {"member": "4 layers", "r²SCAN+rVV10": 6.7, "one-shot HSE06": 7.45}, {"member": "5 layers", "r²SCAN+rVV10": 6.66, "one-shot HSE06": 7.41}, {"member": "6 layers", "r²SCAN+rVV10": 6.66, "one-shot HSE06": 7.4}, {"member": "8 layers", "r²SCAN+rVV10": 6.66, "one-shot HSE06": 7.4}, {"member": "10 layers", "note": "The bare film that its change counts from is only metastable, 0.02 J/m² over one that has left the phase, in r²SCAN+rVV10.", "r²SCAN+rVV10": 6.65, "one-shot HSE06": 7.39}], "agreement": {"margin": 0.05, "all methods": {"on_each_member's_sign": {"agree": 7, "disagree": 0}, "on_each_pair's_order": {"agree": 8, "disagree": 0, "too_close_to_tell": 13}}, "one-shot HSE06 against r²SCAN+rVV10": {"on_each_member's_sign": {"agree": 7, "disagree": 0}, "on_each_pair's_order": {"agree": 8, "disagree": 0, "too_close_to_tell": 13}, "mean_difference": 0.747, "mean_absolute_difference_as_percent_of_the_mean_size": 11.2, "mean_absolute_difference_in_changes_between_members_as_percent_of_their_mean_size": null}, "HSE06 against r²SCAN+rVV10": {"on_each_member's_sign": {"agree": 2, "disagree": 0}, "on_each_pair's_order": {"agree": 0, "disagree": 0, "too_close_to_tell": 1}, "mean_difference": 0.71, "mean_absolute_difference_as_percent_of_the_mean_size": 10.5, "mean_absolute_difference_in_changes_between_members_as_percent_of_their_mean_size": null}}}, {"quantity": "the energy of the change from the bare film, against free H2O at 0 K, in eV for each pair of charges", "methods_and_checks": ["Single points, in VASP unless another code is named, on r²SCAN+rVV10 structures that the learned potential PET-MAD searched, at 0 K with static nuclei. One-shot HSE06 is HSE06's energy and levels on r²SCAN+rVV10's orbitals, without self-consistency. It hasn't been checked against measurements. A search with twice the effort, from another seed, found a lower form, by over 0.02 J/m², in 3 of 34 films with an ending or moved ions that keep their phase. The largest gain was 0.09 J/m², or 8% of their mean surface energy. The records give the forms so found, but a film with no such start may have missed as much."], "members": [{"member": "2 layers", "note": "Its polar shift is only rough, and can be off by up to 40% of the crystal's. It's taken from its middle cations' bonded anions alone, as the film is too thin or too rearranged for their whole cages.", "r²SCAN+rVV10": -1.687, "r²SCAN": -1.522, "PBEsol": -1.362, "LDA": -1.768, "one-shot HSE06": -1.266, "HSE06": -1.27}, {"member": "3 layers", "r²SCAN+rVV10": -2.021, "r²SCAN": -1.853, "PBEsol": -1.693, "LDA": -2.053, "one-shot HSE06": -1.564, "HSE06": -1.568}, {"member": "4 layers", "r²SCAN+rVV10": -2.233, "r²SCAN": -2.033, "PBEsol": -1.888, "LDA": -2.327, "one-shot HSE06": -1.741}, {"member": "5 layers", "r²SCAN+rVV10": -2.41, "r²SCAN": -2.197, "PBEsol": -2.055, "LDA": -2.495, "one-shot HSE06": -1.882}, {"member": "6 layers", "r²SCAN+rVV10": -2.581, "r²SCAN": -2.35, "PBEsol": -2.216, "LDA": -2.674, "one-shot HSE06": -2.027}, {"member": "8 layers", "r²SCAN+rVV10": -2.934, "r²SCAN": -2.676, "PBEsol": -2.55, "LDA": -3.025, "one-shot HSE06": -2.307}, {"member": "10 layers", "note": "The bare film that its change counts from is only metastable, 0.02 J/m² over one that has left the phase, in r²SCAN+rVV10.", "r²SCAN+rVV10": -3.288, "r²SCAN": -2.992, "PBEsol": -2.895, "LDA": -3.414, "one-shot HSE06": -2.607}], "agreement": {"margin": 0.03, "all methods": {"on_each_member's_sign": {"agree": 7, "disagree": 0}, "on_each_pair's_order": {"agree": 21, "disagree": 0}}, "r²SCAN against r²SCAN+rVV10": {"on_each_member's_sign": {"agree": 7, "disagree": 0}, "on_each_pair's_order": {"agree": 21, "disagree": 0}, "mean_difference": 0.219, "mean_absolute_difference_as_percent_of_the_mean_size": 8.9, "mean_absolute_difference_in_changes_between_members_as_percent_of_their_mean_size": 8.7}, "PBEsol against r²SCAN+rVV10": {"on_each_member's_sign": {"agree": 7, "disagree": 0}, "on_each_pair's_order": {"agree": 21, "disagree": 0}, "mean_difference": 0.356, "mean_absolute_difference_as_percent_of_the_mean_size": 14.5, "mean_absolute_difference_in_changes_between_members_as_percent_of_their_mean_size": 4.8}, "LDA against r²SCAN+rVV10": {"on_each_member's_sign": {"agree": 7, "disagree": 0}, "on_each_pair's_order": {"agree": 21, "disagree": 0}, "mean_difference": -0.086, "mean_absolute_difference_as_percent_of_the_mean_size": 3.5, "mean_absolute_difference_in_changes_between_members_as_percent_of_their_mean_size": 4.5}, "one-shot HSE06 against r²SCAN+rVV10": {"on_each_member's_sign": {"agree": 7, "disagree": 0}, "on_each_pair's_order": {"agree": 21, "disagree": 0}, "mean_difference": 0.537, "mean_absolute_difference_as_percent_of_the_mean_size": 21.9, "mean_absolute_difference_in_changes_between_members_as_percent_of_their_mean_size": 16.9}, "HSE06 against r²SCAN+rVV10": {"on_each_member's_sign": {"agree": 2, "disagree": 0}, "on_each_pair's_order": {"agree": 1, "disagree": 0}, "mean_difference": 0.435, "mean_absolute_difference_as_percent_of_the_mean_size": 23.5, "mean_absolute_difference_in_changes_between_members_as_percent_of_their_mean_size": 10.8}}}, {"quantity": "the mean surface stress, in N/m", "methods_and_checks": ["Single points, in VASP unless another code is named, on r²SCAN+rVV10 structures that the learned potential PET-MAD searched, at 0 K with static nuclei. One-shot HSE06 is HSE06's energy and levels on r²SCAN+rVV10's orbitals, without self-consistency. It hasn't been checked against measurements. A search with twice the effort, from another seed, found a lower form, by over 0.02 J/m², in 3 of 34 films with an ending or moved ions that keep their phase. The largest gain was 0.09 J/m², or 8% of their mean surface energy. The records give the forms so found, but a film with no such start may have missed as much."], "members": [{"member": "2 layers", "note": "Its polar shift is only rough, and can be off by up to 40% of the crystal's. It's taken from its middle cations' bonded anions alone, as the film is too thin or too rearranged for their whole cages.", "r²SCAN+rVV10": 3.73}, {"member": "3 layers", "r²SCAN+rVV10": 3.87}, {"member": "4 layers", "r²SCAN+rVV10": 3.86}, {"member": "5 layers", "r²SCAN+rVV10": 3.89}, {"member": "6 layers", "r²SCAN+rVV10": 3.9}, {"member": "8 layers", "r²SCAN+rVV10": 3.97}, {"member": "10 layers", "note": "The bare film that its change counts from is only metastable, 0.02 J/m² over one that has left the phase, in r²SCAN+rVV10.", "r²SCAN+rVV10": 3.97}]}, {"quantity": "the vacuum's level beside the polarisation's negative face, over that beside its positive one, in eV", "methods_and_checks": ["Single points, in VASP unless another code is named, on r²SCAN+rVV10 structures that the learned potential PET-MAD searched, at 0 K with static nuclei. One-shot HSE06 is HSE06's energy and levels on r²SCAN+rVV10's orbitals, without self-consistency. It hasn't been checked against measurements. A search with twice the effort, from another seed, found a lower form, by over 0.02 J/m², in 3 of 34 films with an ending or moved ions that keep their phase. The largest gain was 0.09 J/m², or 8% of their mean surface energy. The records give the forms so found, but a film with no such start may have missed as much. With hydrogen on the faces, the levels depend on which of several nearly tied arrangements is lowest. In 33 of our first 94 watered films with several forms, those within 0.1 eV of each other differed by over 0.5 eV in the vacuum's step, and by up to 1.9 eV, or 30% of an ionisation energy."], "members": [{"member": "2 layers", "note": "Its polar shift is only rough, and can be off by up to 40% of the crystal's. It's taken from its middle cations' bonded anions alone, as the film is too thin or too rearranged for their whole cages.", "r²SCAN+rVV10": -0.32, "r²SCAN": -0.32, "PBEsol": -0.31, "LDA": -0.31}, {"member": "3 layers", "r²SCAN+rVV10": -0.34, "r²SCAN": -0.34, "PBEsol": -0.33, "LDA": -0.33}, {"member": "4 layers", "r²SCAN+rVV10": -0.34, "r²SCAN": -0.34, "PBEsol": -0.32, "LDA": -0.32}, {"member": "5 layers", "r²SCAN+rVV10": -0.38, "r²SCAN": -0.39, "PBEsol": -0.36, "LDA": -0.36}, {"member": "6 layers", "r²SCAN+rVV10": -0.44, "r²SCAN": -0.45, "PBEsol": -0.41, "LDA": -0.41}, {"member": "8 layers", "r²SCAN+rVV10": -0.54, "r²SCAN": -0.54, "PBEsol": -0.49, "LDA": -0.49}, {"member": "10 layers", "note": "The bare film that its change counts from is only metastable, 0.02 J/m² over one that has left the phase, in r²SCAN+rVV10.", "r²SCAN+rVV10": -0.62, "r²SCAN": -0.62, "PBEsol": -0.56, "LDA": -0.55}], "agreement": {"margin": 0.05, "all methods": {"on_each_member's_sign": {"agree": 7, "disagree": 0}, "on_each_pair's_order": {"agree": 14, "disagree": 0, "too_close_to_tell": 7}}, "r²SCAN against r²SCAN+rVV10": {"on_each_member's_sign": {"agree": 7, "disagree": 0}, "on_each_pair's_order": {"agree": 16, "disagree": 0, "too_close_to_tell": 5}, "mean_difference": -0.00286, "mean_absolute_difference_as_percent_of_the_mean_size": 0.7, "mean_absolute_difference_in_changes_between_members_as_percent_of_their_mean_size": 3.6}, "PBEsol against r²SCAN+rVV10": {"on_each_member's_sign": {"agree": 7, "disagree": 0}, "on_each_pair's_order": {"agree": 14, "disagree": 0, "too_close_to_tell": 7}, "mean_difference": 0.0286, "mean_absolute_difference_as_percent_of_the_mean_size": 6.7, "mean_absolute_difference_in_changes_between_members_as_percent_of_their_mean_size": 17.1}, "LDA against r²SCAN+rVV10": {"on_each_member's_sign": {"agree": 7, "disagree": 0}, "on_each_pair's_order": {"agree": 14, "disagree": 0, "too_close_to_tell": 7}, "mean_difference": 0.03, "mean_absolute_difference_as_percent_of_the_mean_size": 7.0, "mean_absolute_difference_in_changes_between_members_as_percent_of_their_mean_size": 19.3}}}, {"quantity": "the polar shift in the film's middle, as a percentage of the crystal's", "methods_and_checks": ["Single points, in VASP unless another code is named, on r²SCAN+rVV10 structures that the learned potential PET-MAD searched, at 0 K with static nuclei. One-shot HSE06 is HSE06's energy and levels on r²SCAN+rVV10's orbitals, without self-consistency. It hasn't been checked against measurements. A search with twice the effort, from another seed, found a lower form, by over 0.02 J/m², in 3 of 34 films with an ending or moved ions that keep their phase. The largest gain was 0.09 J/m², or 8% of their mean surface energy. The records give the forms so found, but a film with no such start may have missed as much. With hydrogen on the faces, the levels depend on which of several nearly tied arrangements is lowest. In 33 of our first 94 watered films with several forms, those within 0.1 eV of each other differed by over 0.5 eV in the vacuum's step, and by up to 1.9 eV, or 30% of an ionisation energy."], "members": [{"member": "2 layers", "note": "Its polar shift is only rough, and can be off by up to 40% of the crystal's. It's taken from its middle cations' bonded anions alone, as the film is too thin or too rearranged for their whole cages."}, {"member": "3 layers"}, {"member": "4 layers"}, {"member": "5 layers", "r²SCAN+rVV10": 104.0}, {"member": "6 layers", "r²SCAN+rVV10": 104.0}, {"member": "8 layers"}, {"member": "10 layers", "note": "The bare film that its change counts from is only metastable, 0.02 J/m² over one that has left the phase, in r²SCAN+rVV10."}]}]}